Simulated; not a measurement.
{"formula": "CsNpWO6", "space_group": "Imma", "property": "magnetic ordering temperature, exchange couplings and magnons", "method": {"name": "r²SCAN+U (U = 1 eV on Np and 3 eV on W) fit to collinear orders' energies, with a classical Monte Carlo", "program": "The DFT code and UppASD 6.0.2", "known_error": "Our tests had too few crystals with such spins to give its error."}, "notes": ["The couplings are from the energies of collinear orders, with the relaxed crystal held. 14 runs were made, in cells of up to 36 atoms. The k-meshes have 18 to 27 points.", "The Curie–Weiss temperature is much rougher than an ordering temperature, and can have the wrong sign where couplings compete.", "With the same couplings, quantum spins S would have mean-field and Curie–Weiss temperatures (S + 1)/S times as large as these classical ones.", "With a U the couplings and magnons may still be too strong. Classical spins order too low, which can hide that in the temperature.", "The remaining notes are on the crystal's structure and ground state.", "The ground state's moments on neptunium are the spins alone, without the orbital moments that spin–orbit coupling brings. The real moments on neptunium, and their order, may be quite different, or they may vanish.", "With spin–orbit coupling a gap in r²SCAN+U is usually too narrow, so it needn't be nearer the real one than the gap without.", "r²SCAN+U can choose the wrong magnetic order, or give one to a crystal that really has none."], "caution": "Some of these results are doubtful; see the notes after them.", "structure": {"cell": {"a": 7.411, "b": 7.822, "c": 10.844}, "sites": [["Cs", "4e", 0, 0.25, 0.6145], ["Np", "4a", 0, 0, 0], ["W", "4c", 0.25, 0.25, 0.25], ["O", "4e", 0, 0.25, 0.2968], ["O", "4e", 0, 0.25, 0.9284], ["O", "16j", 0.2027, 0.0771, 0.1303]], "relaxed_in": "r²SCAN+U (U = 1 eV on Np and 3 eV on W)", "starting_structure": "a calculated one from the Alexandria database"}, "values": {"neel_temperature_K": null}, "ground_state": {"method": "r²SCAN+U", "program": "dft", "energy_above_hull_meV_per_atom": 42, "magnetic_order": "antiferromagnetic"}, "notes_on_the_results": {"notes": ["Because of the f moments of Np, none of the figures below is given as a value.", "They are fitted to E = −Σ J e·e over pairs of unit vectors, so a positive J favours parallel spins. There are 6 couplings, out to 7.8 Å, which take in those of longer bonds. The fit misses the energies by 0.02 meV per spin, where those energies span 2.1 meV per spin. The spins are Np 2.0 μB, by the orders' net moments. Spin–orbit coupling is left out, and the functional describes the f moments of Np badly, so what follows may be far from the truth.", "The chief couplings in meV, each with the first atom's number of such neighbours and how their spins lie: Np–Np −0.08 (2 at 3.91 Å, opposed), +0.37 (4 at 6.57 Å, parallel), +0.15 (2 at 7.41 Å, parallel), −0.16 (4 at 7.64 Å, opposed), +0.02 (4 at 7.64 Å, opposed), +0.13 (2 at 7.82 Å, parallel).", "All of one atom's couplings add up to: Np +2.78 meV. In such a sum each counts as positive where it favours this order. In the model, parallel spins lie 0.73 meV per spin above this order, with the structure held.", "In the model this order is stable against every small turn, so no spiral, canting or other order lies lower.", "In a classical Monte Carlo (UppASD) it orders at 8.6 K, against 11 K in mean field. The Curie–Weiss temperature is +5.1 K for these classical spins.", "Magnons, by UppASD's linear spin-wave theory without anisotropy: their band is 4.2 meV wide, and long waves travel at 1.0 km/s in the fastest direction and 0.68 in the slowest.", "The remaining notes are on the crystal's structure and ground state.", "The ground state's band edges weren't searched for again with spin–orbit coupling, so its gap with that may be too wide."]}, "run_times": {"this_property": ["r²SCAN+U single point, 12 runs (36 atoms, spin-polarised): from 25 s to 88 s (both of those: 3×3×3 k-mesh) on 16 vCPUs, summing to 9.5 min.", "r²SCAN+U single point, 2 runs (18 atoms, 3×3×3 k-mesh, spin-polarised): 43 to 48 s each on 4 vCPUs (Intel Xeon).", "UppASD, classical Heisenberg Monte Carlo temperature scan with the model's ground state and spin waves (4 spins and 36 couplings per cell, supercells of some thousands of spins): 13 s on 16 vCPUs (Intel Xeon).", "Together these used 2.7 vCPU-hours."]}}